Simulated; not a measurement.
{"formula": "SrYAgS3", "space_group": "Pnma", "property": "Bader charges", "method": {"name": "r²SCAN, with Bader's analysis of the density", "program": "our DFT code", "known_error": "In our tests on over 100 crystals, our DFT code's and VASP's mean charges of an element differed by 0.01 e in the median, and by about 0.3 e at most, in perchlorates, where our DFT code's match a calculation with all the electrons."}, "notes": ["Sites are numbered by element in the order of the structure's list, and are given only where an element's atoms differ by 0.05 e or more.", "A Bader charge is not an oxidation state: in a salt it's usually smaller, and in an alloy it also counts how the atoms share the space.", "Our own script averages the atoms' charges, and gives any maximum of the density on a bond between two like atoms of a non-metal or metalloid to those atoms.", "The remaining notes are on the crystal's structure and ground state.", "r²SCAN puts Cu's and Ag's filled d levels too high, so such a compound's gap is typically 0.6 to 1.1 eV too narrow, and can close."], "caution": "The crystal's structure or ground state is in some doubt; see the notes after the results.", "structure": {"cell": {"a": 13.391, "b": 4.031, "c": 10.454}, "sites": [["Ag", "4c", 0.0021, 0.25, 0.092], ["Sr", "4c", 0.2684, 0.25, 0.5406], ["Y", "4c", 0.4843, 0.25, 0.8312], ["S", "4c", 0.1162, 0.25, 0.8743], ["S", "4c", 0.1434, 0.25, 0.2517], ["S", "4c", 0.3967, 0.25, 0.0663]], "relaxed_in": "r²SCAN", "starting_structure": "a calculated one from the Open Quantum Materials Database"}, "values": {"mean_charges_e": {"Ag": 0.21, "Sr": 1.57, "Y": 2.02, "S": -1.26}, "charges_of_unlike_sites_e": {"S1": -1.08, "S2": -1.29, "S3": -1.42}, "mean_basin_volumes_Å3": {"Ag": 18.4, "Sr": 19.2, "Y": 14.3, "S": 29.7}}, "ground_state": {"method": "r²SCAN", "program": "our DFT code", "energy_above_hull_meV_per_atom": 25, "magnetic_order": "none"}, "notes_on_the_results": {"notes": ["The remaining notes are on the crystal's structure and ground state.", "Another structure of this formula, one from OQMD in space group C2/m, lies 21 meV per atom below the crystal."]}, "run_times": {"this_property": ["Our DFT code, r²SCAN single point with Bader charges (24 atoms, 72 k-points): 22 s on 16 vCPUs (Intel Xeon)."]}}